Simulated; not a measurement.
{"formula": "Fe3Al2Si3O12", "space_group": "Ia-3d", "property": "relaxed structure and ground state", "method": {"name": "BEEF-vdW", "program": "VASP 6.6.1", "in_general": "The crystal is relaxed with density functional theory in VASP, a plane-wave PAW code, using BEEF-vdW, a nonlocal van der Waals functional that was trained on molecules, solids and surfaces, with spin. DFT starts from a learned potential's guess (PET-MAD or PET-OMat) where that lies near the starting structure, and from the starting structure too where the guess goes far. A few collinear magnetic orders are tried wherever a moment survives, and the relaxation keeps the starting symmetry unless such an order lowers it. All this is at 0 K, for perfectly ordered crystals, without zero-point energy, spin–orbit coupling or a Hubbard U. VASP gives the energies, forces and stresses, and our own optimiser moves the atoms and the cell, with the stress corrected for the finite cutoff."}, "caution": "Some of these results are doubtful; see the notes after them.", "structure": {"cell": {"a": 11.675}, "sites": [["Fe", "24c", 0.125, 0, 0.25], ["Al", "16a", 0, 0, 0], ["Si", "24d", 0.375, 0, 0.25], ["O", "96h", 0.0341, 0.0474, 0.6528]], "relaxed_in": "BEEF-vdW", "starting_structure": "a measured one from the Crystallography Open Database", "before_relaxation": {"space_group": "Ia-3d", "cell": {"a": 11.525}, "sites": [["Fe", "24c", 0.125, 0, 0.25], ["Al", "16a", 0, 0, 0], ["Si", "24d", 0.375, 0, 0.25], ["O", "96h", 0.034, 0.049, 0.6528]]}}, "values": {"volume_Å3_per_atom": 9.95, "density_g_per_cm3": 4.16, "formation_energy_eV_per_atom": -2.265, "band_gap_eV": 0.25, "least_direct_gap_eV": 0.25, "magnetic_order": "antiferromagnetic", "net_spin_moment_μB_per_formula_unit": 0.0, "largest_atomic_spin_moment_μB": 3.49}, "measured": ["Measured at 293 K: a = 11.525 Å (Physics and Chemistry of Minerals 19, 121, 1992; COD 9006109). That crystal was made under high pressure. The relaxed volume is 4.0% larger. In the measured cell, the relaxed fractional coordinates put every atom within 0.02 Å of its measured place."], "notes_on_the_results": {"notes": ["Relaxed Fe₃Al₂Si₃O₁₂: space group Ia-3d, 80 atoms in the primitive cell, 9.95 Å³ per atom, 4.16 g/cm³", "Neighbours: Fe has 8 O (4 at 2.25 and 4 at 2.42 Å). Al has 6 O at 1.91 Å [AlO₆ octahedron]. Si has 4 O at 1.65 Å [SiO₄ tetrahedron, angles 100 to 114°]. O has 1 Si at 1.65 Å, 1 Al at 1.91 Å (Si–O–Al 133°) and 2 Fe at 2.25 and 2.42 Å. The shortest Fe–Si distance is 2.92 Å, Fe–Al 3.26 Å, Al–Si 3.26 Å, Fe–Fe 3.57 Å and Si–Si 3.57 Å.", "Formation energy: −2.265 eV per atom, from ferromagnetic bcc Fe (space group Im-3m), fcc Al (space group Fm-3m), Si (space group Fd-3m) and O₂ molecules.", "Magnetism: antiferromagnetic, with no net moment. Spins are opposed in half of the Fe–Fe pairs at 3.57 Å. The spins form alternating (111) layers, 1.7 Å apart. The moments within atomic spheres, whose radii are about 0.4 of each atom's shortest bond and so grow with it, are Fe ±3.49 and ±3.45; O ±0.06 and 0.00 μB. A doubled cell would be over our limit of 80 atoms, so spins that are one cell apart were parallel in every start.", "This is the lowest state found from seven collinear starts. On the structure relaxed from parallel spins, rougher runs with fewer k-points give the states these energies in meV per Fe, by the share of Fe–Fe pairs that are opposed: 2/3 at 3.57 Å, 1/3 at 5.46 Å and all at 5.84 Å, −8.9; this order (half at 3.57 Å, half at 5.46 Å and none at 5.84 Å), −8.4; 2/3 at 3.57 Å, 2/3 at 5.46 Å and none at 5.84 Å, −5.8; half at 3.57 Å, half at 5.46 Å and all at 5.84 Å, −5.3; parallel, 0. With each relaxed and with the full k-points, this state lies 12.7 meV per Fe below parallel spins. The order that is lowest in the list has no final run to set against this one, so the pattern of the opposed spins is in doubt. The list leaves out further states, from −4.6 up.", "This order shifts atoms by up to 0.04 Å, which is averaged out in the structure above. Before that averaging, half of Fe has 8 O (2 at 2.20, 2 at 2.28 and 4 at 2.43 Å) and half has 8 O at 2.25 to 2.44 Å.", "Band gap (BEEF-vdW): 0.25 eV, direct, at a point near k = (0.36, 0.33, 0.33). The valence bands are as high at N, to within 0.01 eV. Here k is in the reciprocal axes of the conventional cell."], "on_the_method": {"caveats": ["The order that is lowest in the list has no final run to set against this one, so the pattern of the opposed spins is in doubt."]}}, "run_times": {"this_calculation": ["The learned potential PET-OMat, first guess at the structure, which DFT may not use (80 atoms): 12 s on 4 vCPUs (Intel Xeon).", "VASP, BEEF-vdW single point, 12 runs (80 atoms): from 4.5 min (3×3×3 k-mesh, light settings) to 75 min (3×3×3 k-mesh, spin-polarised, light settings) on 32 vCPUs, summing to 5.1 h.", "The learned potential PET-OMat, finite-difference Hessian to precondition DFT's relaxation, 2 runs (80 atoms): 13 to 20 s each on 4 vCPUs.", "VASP, BEEF-vdW relaxation, 2 runs (80 atoms, 3×3×3 k-mesh, spin-polarised): 42 min (4 steps) and 4.4 h (5 steps) on 32 vCPUs.", "VASP, BEEF-vdW single point with band energies (80 atoms, 3×3×3 k-mesh, bands at 69 k-points, spin-polarised): 5.1 h on 32 vCPUs (AMD EPYC).", "Together these used 492 vCPU-hours."]}}